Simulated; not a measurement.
{"formula": "CoNi4Al5", "space_group": "P4/mmm", "property": "Bader charges", "method": {"name": "r²SCAN, with Bader's analysis of the density", "program": "our DFT code", "known_error": "In our tests on over 100 crystals, our DFT code's and VASP's mean charges of an element differed by 0.01 e in the median, and by about 0.3 e at most, in perchlorates, where our DFT code's match a calculation with all the electrons."}, "notes": ["Sites are numbered by element in the order of the structure's list, and are given only where an element's atoms differ by 0.05 e or more.", "A Bader charge is not an oxidation state: in a salt it's usually smaller, and in an alloy it also counts how the atoms share the space.", "Our own script averages the atoms' charges, and gives any maximum of the density on a bond between two like atoms of a non-metal or metalloid to those atoms.", "Electrons between the atoms, as in an electride, count as an atom's unless the density has a maximum there.", "The remaining notes are on the crystal's structure and ground state.", "r²SCAN puts the magnetic metals Cr, Fe and Co too low in energy beside many of their compounds, so one that has been made can seem unstable, most of all where that element is among its competing phases.", "r²SCAN can give a metal moments that are too large, or that the real one lacks, and can choose the wrong order."], "caution": "The crystal's structure or ground state is in some doubt; see the notes after the results.", "values": {"mean_charges_e": {"Co": -2.13, "Ni": -1.86, "Al": 1.91}, "charges_of_unlike_sites_e": {"Ni1": -1.82, "Ni2": -1.89, "Al1": 1.87, "Al2": 1.95, "Al3": 1.89}, "mean_basin_volumes_Å3": {"Co": 18.2, "Ni": 17.6, "Al": 5.6}}, "structure": {"cell": {"a": 2.863, "c": 14.246}, "sites": [["Co", "1a", 0, 0, 0], ["Ni", "2g", 0, 0, 0.1987], ["Ni", "2g", 0, 0, 0.3986], ["Al", "1d", 0.5, 0.5, 0.5], ["Al", "2h", 0.5, 0.5, 0.0972], ["Al", "2h", 0.5, 0.5, 0.299]], "relaxed_in": "r²SCAN", "starting_structure": "a calculated one from the Alexandria database"}, "ground_state": {"method": "r²SCAN", "program": "our DFT code", "energy_above_hull_meV_per_atom": 5, "magnetic_order": "ferromagnetic", "kind_of_order_is_decided_in_this_method": false}, "notes_on_the_results": {"notes": ["The remaining notes are on the crystal's structure and ground state.", "The magnetic order is undecided, since the lowest states are too close to rank with confidence."]}, "run_times": {"this_property": ["Our DFT code, r²SCAN single point with Bader charges (10 atoms, 968 k-points, spin-polarised): 79 s on 16 vCPUs (AMD EPYC)."]}}